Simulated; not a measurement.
{"material": "ScAs on GaN(0001)", "family": "contacts to nitride semiconductors", "design": {"semiconductor": "GaN", "face": "(0001)", "contact": "ScAs"}, "name": "ScAs on GaN(0001)", "semiconductor": "GaN", "semiconductor_face": "(0001)", "contact": "ScAs", "contact_structure": "rock salt", "contact_space_group": "Fm-3m", "spin": "none, so any magnetic order is left out", "terminating_element": null, "segregated_element": null, "method": "Periodic cells of alternating semiconductor and contact, each with two interfaces and its own orientation of the contact, which takes the strain. The learned potential PET-MAD chose each cell's endings and arrangement. Our DFT code then relaxed all but the semiconductor's middle in r²SCAN (PAW, 480 eV). A barrier joins r²SCAN's Fermi level to the bulk's HSE06 band edges through the electrostatic potential in that middle, with spin–orbit coupling in the valence edge. It is the named face's, and the interface energy is the mean of that face's and the opposite one's. The interface energy is against the bulk semiconductor and the strained contact, whose strain energy is the learned potential's, at the chemical potentials given, and against the pure element for any added atoms. A relaxation has settled once its forces are under 0.12 eV/Å and the next step promises under 0.03 eV, or once they are under 0.35 eV/Å and two steps have gained under 0.03 eV.", "check_against_measurements": {"summary": "This method failed its comparison with measurements on such contacts. Against published electron barriers of 13 contacts on GaN and AlN, it was 1.16 eV off (root mean square), though studies of n-type and p-type layers differ by more than that among themselves. Within one study, the difference between two contacts was 1.00 eV off, which is worse than the 0.42 eV of predicting none. AlGaN₂, BN, most compounds and interface energies are unchecked. That comparison came before the search was made to favour stoichiometric faces, and a rerun of most of its cases was still worse than predicting none. The calculated gaps of GaN and AlN are 3.15 and 5.61 eV, against a measured 3.43 (Liu et al., MRS Proceedings) and 6.02 (Physical Review B 82, 075208, 2010). So these values are this method's, and aren't known to be a real contact's.", "properties": {}}, "notes": ["with one cell, the barrier is that of the arrangement found, and another search could give a different one", "on this polar face the barrier is rough, as the potential's slope in the semiconductor's middle is followed in a straight line to the face", "arsenic's chemical potential is against its layers as r²SCAN relaxed them, which lie much further apart than in grey arsenic", "every interface is clean and at 0 K; the search lets the outer 3 to 4 Å of each crystal mix, which for a reactive metal can take up most or all of the contact, as that may be only 11 Å thick", "the search is short and can miss the lowest arrangement, and the barriers have no image lowering or band bending", "the k-mesh is shifted to leave out the zone's centre, so states at a band's very edge aren't sampled; a negative barrier means that the Fermi level lies in the band, and its size is rough", "VASP supplied the band edges' small steps from the k-mesh to the true extrema, and the spin–orbit shift", "the search could add or remove outer atoms, so the element that meets the contact needn't be the one that usually ends this face"], "caution": "Some of these results are doubtful; see the notes after them.", "electron_barrier_eV": 2.09, "hole_barrier_eV": 1.06, "hse06_band_gap_eV": 3.15, "interface_energy_J_per_m2": 0.02, "values_are": "means over the cells", "cells_without_a_result": 0, "barrier_standard_error_eV": 0.27, "barrier_standard_error_is": "from the 0.27 eV by which such a contact's cells usually scatter", "chemical_potentials_against_the_elements_eV": {"Ga": -0.65, "N": -0.65, "Sc": -1.61, "As": -1.61}, "cells": [{"contact_face": "(111)", "contact_strains_percent": [-4.9, -4.9], "area_angstrom2": 35.2, "formula": "As12Ga32N36Sc16", "electron_barrier_eV": 2.09, "hole_barrier_eV": 1.06, "interface_energy_J_per_m2": 0.02, "rough_electron_barrier_at_the_opposite_face_eV": -0.3, "k_mesh": [6, 6, 1], "largest_force_eV_per_angstrom": 0.088, "relaxation_settled": true, "thickest_mixed_layer_angstrom": 0.0, "contact_atoms": 28, "contact_atoms_over_3.6_angstrom_from_the_semiconductors": 17, "structure_from_the_learned_potential": {"lattice_angstrom": [[6.377, 0.0, 0.0], [-3.188, 5.523, 0.0], [0.14, -2.097, 37.202]], "species": ["Sc", "Sc", "Sc", "As", "As", "As", "Sc", "Sc", "Sc", "N", "N", "N", "N", "Ga", "Ga", "Ga", "Ga", "N", "N", "N", "N", "Ga", "Ga", "Ga", "Ga", "N", "N", "N", "N", "Ga", "Ga", "Ga", "Ga", "N", "N", "N", "N", "Ga", "Ga", "Ga", "Ga", "N", "N", "N", "N", "Ga", "Ga", "Ga", "Ga", "N", "N", "N", "N", "Ga", "Ga", "Ga", "Ga", "N", "N", "N", "N", "Ga", "Ga", "Ga", "Ga", "Ga", "N", "N", "N", "N", "Ga", "Ga", "Ga", "Sc", "N", "N", "N", "Sc", "Sc", "Sc", "N", "As", "As", "As", "Sc", "Sc", "Sc", "As", "As", "As", "Sc", "Sc", "Sc", "As", "As", "As"], "cartesian_positions_angstrom": [[-0.336, 5.178, -15.816], [2.858, 3.329, -15.824], [-0.311, 1.489, -15.804], [-1.405, 3.307, -14.179], [1.79, 5.152, -14.116], [1.822, 1.534, -14.074], [-2.437, 5.169, -12.677], [0.651, 3.37, -12.545], [3.98, 1.43, -12.49], [3.204, 0.018, -10.89], [4.759, 2.701, -10.796], [-3.129, 5.511, -10.726], [1.562, 2.806, -10.724], [1.63, 4.654, -10.053], [-0.008, 1.811, -10.045], [-1.532, 4.554, -10.043], [3.113, 1.874, -9.98], [1.598, 4.619, -8.127], [-1.571, 4.591, -8.127], [-0.0, 1.838, -8.12], [3.175, 1.842, -8.088], [-3.174, 5.521, -7.458], [1.578, 2.778, -7.446], [-1.587, 2.755, -7.446], [0.008, 5.52, -7.438], [0.006, -0.002, -5.524], [4.783, 2.76, -5.516], [0.002, 5.523, -5.512], [1.592, 2.766, -5.516], [1.599, 4.605, -4.858], [3.187, 1.844, -4.859], [-1.592, 4.601, -4.858], [0.001, 1.84, -4.859], [1.594, 4.602, -2.917], [3.188, 1.841, -2.917], [-1.594, 4.602, -2.917], [0.0, 1.841, -2.917], [0.0, 0.0, -2.277], [4.783, 2.761, -2.277], [0.0, 5.522, -2.277], [1.594, 2.761, -2.277], [0.0, 0.0, -0.32], [4.783, 2.761, -0.32], [0.0, 5.522, -0.32], [1.594, 2.761, -0.32], [1.594, 4.602, 0.32], [3.188, 1.841, 0.32], [-1.594, 4.602, 0.32], [0.0, 1.841, 0.32], [1.594, 4.602, 2.277], [3.188, 1.841, 2.277], [-1.594, 4.602, 2.277], [0.0, 1.841, 2.277], [0.0, 0.0, 2.917], [4.783, 2.761, 2.917], [0.0, 5.522, 2.917], [1.594, 2.761, 2.917], [0.005, 0.005, 4.897], [4.787, 2.762, 4.895], [-0.01, 5.518, 4.95], [1.588, 2.756, 4.864], [1.62, 4.575, 5.462], [3.18, 1.878, 5.471], [-1.626, 4.582, 5.505], [0.009, 1.851, 5.523], [0.02, 5.529, 7.654], [1.608, 4.564, 7.444], [3.166, 1.867, 7.46], [0.024, 1.862, 7.463], [-1.616, 4.581, 7.638], [6.281, 0.063, 8.13], [4.787, 2.636, 8.177], [1.592, 2.76, 8.266], [-1.557, 4.637, 10.138], [6.264, 0.112, 10.028], [4.795, 2.626, 10.093], [1.669, 2.827, 10.157], [0.095, 1.875, 11.097], [1.732, 4.661, 11.254], [3.271, 1.987, 11.34], [-0.149, 5.463, 11.318], [-1.402, 5.041, 12.806], [5.098, 1.178, 13.28], [1.889, 3.101, 13.329], [4.096, 3.043, 14.81], [0.882, 1.238, 14.807], [0.846, 4.919, 14.887], [2.996, 1.249, 16.491], [-0.194, 3.062, 16.493], [3.022, 4.907, 16.468], [-1.249, 4.918, 18.121], [5.13, 1.223, 18.117], [1.941, 3.081, 18.122], [4.066, 3.075, 19.778], [0.882, 4.911, 19.788], [0.872, 1.237, 19.782]]}, "structure_relaxed_in_r2scan": {"lattice_angstrom": [[6.377, 0.0, 0.0], [-3.188, 5.523, 0.0], [-0.057, -2.321, 37.194]], "species": ["Sc", "Sc", "Sc", "As", "As", "As", "Sc", "Sc", "Sc", "N", "N", "N", "N", "Ga", "Ga", "Ga", "Ga", "N", "N", "N", "N", "Ga", "Ga", "Ga", "Ga", "N", "N", "N", "N", "Ga", "Ga", "Ga", "Ga", "N", "N", "N", "N", "Ga", "Ga", "Ga", "Ga", "N", "N", "N", "N", "Ga", "Ga", "Ga", "Ga", "N", "N", "N", "N", "Ga", "Ga", "Ga", "Ga", "N", "N", "N", "N", "Ga", "Ga", "Ga", "Ga", "Ga", "N", "N", "N", "N", "Ga", "Ga", "Ga", "Sc", "N", "N", "N", "Sc", "Sc", "Sc", "N", "As", "As", "As", "Sc", "Sc", "Sc", "As", "As", "As", "Sc", "Sc", "Sc", "As", "As", "As"], "cartesian_positions_angstrom": [[-0.326, 5.227, -15.838], [2.876, 3.393, -15.854], [-0.291, 1.556, -15.832], [-1.404, 3.378, -14.176], [1.803, 5.195, -14.137], [1.859, 1.583, -14.11], [-2.44, 5.268, -12.7], [0.672, 3.394, -12.58], [4.026, 1.472, -12.532], [3.188, 0.006, -10.865], [4.747, 2.69, -10.762], [-3.15, 5.499, -10.71], [1.548, 2.793, -10.716], [1.607, 4.641, -10.061], [-0.02, 1.805, -10.053], [-1.554, 4.542, -10.058], [3.099, 1.852, -10.0], [1.588, 4.608, -8.113], [-1.582, 4.58, -8.119], [-0.007, 1.828, -8.104], [3.166, 1.829, -8.087], [-3.183, 5.51, -7.464], [1.572, 2.766, -7.452], [-1.598, 2.743, -7.454], [-0.003, 5.509, -7.444], [-0.001, -0.006, -5.52], [4.775, 2.756, -5.515], [-0.006, 5.519, -5.509], [1.585, 2.762, -5.514], [1.592, 4.601, -4.858], [3.18, 1.839, -4.859], [-1.599, 4.597, -4.857], [-0.006, 1.836, -4.86], [1.594, 4.602, -2.917], [3.188, 1.841, -2.917], [-1.594, 4.602, -2.917], [0.0, 1.841, -2.917], [0.0, 0.0, -2.277], [4.783, 2.761, -2.277], [0.0, 5.522, -2.277], [1.594, 2.761, -2.277], [0.0, 0.0, -0.32], [4.783, 2.761, -0.32], [0.0, 5.522, -0.32], [1.594, 2.761, -0.32], [1.594, 4.602, 0.32], [3.188, 1.841, 0.32], [-1.594, 4.602, 0.32], [0.0, 1.841, 0.32], [1.594, 4.602, 2.277], [3.188, 1.841, 2.277], [-1.594, 4.602, 2.277], [0.0, 1.841, 2.277], [0.0, 0.0, 2.917], [4.783, 2.761, 2.917], [0.0, 5.522, 2.917], [1.594, 2.761, 2.917], [0.013, 0.013, 4.862], [4.792, 2.781, 4.862], [0.004, 5.536, 4.863], [1.603, 2.777, 4.851], [1.604, 4.616, 5.503], [3.195, 1.86, 5.502], [-1.585, 4.618, 5.533], [0.013, 1.859, 5.504], [0.055, 5.57, 8.09], [1.618, 4.624, 7.436], [3.206, 1.874, 7.436], [0.03, 1.872, 7.438], [-1.573, 4.628, 7.504], [6.369, 0.048, 8.1], [4.807, 2.752, 8.1], [1.619, 2.792, 8.129], [-1.558, 4.645, 10.536], [6.342, 0.096, 10.027], [4.822, 2.715, 10.03], [1.636, 2.819, 10.041], [0.049, 1.893, 10.977], [1.623, 4.664, 10.968], [3.228, 1.885, 10.976], [0.102, 5.611, 10.014], [-1.4, 4.766, 13.138], [4.902, 1.042, 13.144], [1.747, 2.895, 13.176], [3.881, 2.904, 14.774], [0.679, 1.061, 14.78], [0.695, 4.734, 14.809], [2.823, 1.077, 16.464], [-0.372, 2.909, 16.472], [2.829, 4.752, 16.467], [-1.427, 4.759, 18.092], [4.946, 1.066, 18.09], [1.761, 2.911, 18.09], [3.891, 2.922, 19.752], [0.709, 4.754, 19.774], [0.691, 1.076, 19.749]]}}], "notes_on_the_results": {"known_limit": "This design's search didn't favour stoichiometric faces.", "notes": ["in cell 1 the two interfaces together hold much more N than the semiconductor's formula gives, as the search could add and remove atoms; a real contact with less N to draw on could have another barrier", "the chemical potentials given are in the middle of the range that the two crystals allow; the search could add or remove atoms at those, as if from a reservoir, and the interface energy includes what that gained; had the two crystals been their only source, with pure elements left over, the same cells would give about 2.1 J/m², or less if those elements reacted in turn"]}, "run_times": ["structure search with the learned potential PET-MAD, 2 runs (96 to 121 atoms): 481 to 616 s each on 16 vCPUs (AMD EPYC).", "r²SCAN relaxation in our DFT code (96 atoms): 122 s on 16 vCPUs (AMD EPYC).", "r²SCAN single point in our DFT code (96 atoms): 278 s on 16 vCPUs (AMD EPYC)."]}